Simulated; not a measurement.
{"formula": "AgCuInF6", "space_group": "C2/c", "property": "refractive index and optical absorption", "method": {"name": "r²SCAN by independent particles, moved to HSE06's gap, without excitons, local fields, phonons or spin–orbit coupling", "program": "dft", "known_error": "We have no test on magnets, and in our tests on 54 other crystals with direct gaps over 1.2 eV, it missed the refractive index measured below the gap by 3% on average."}, "notes": ["Spin–orbit coupling, which is left out, may change the gap and this spectrum.", "The onsets share the error of HSE06's gap. In our tests on 44 magnetic insulators of 3d metals, HSE06 missed the measured gap, mostly an edge of absorption, by 0.7 eV on average, and was usually too wide.", "Coordinates of k are in the reciprocal axes of the conventional cell.", "The remaining notes are on the crystal's structure and ground state.", "r²SCAN can choose the wrong magnetic order, or give one to a crystal that really has none."], "caution": "Some of these results are doubtful; see the notes after them.", "values": {"refractive_index_at_long_wavelengths": 1.55, "electronic_permittivity": 2.41, "refractive_index_at_589_nm": 1.58, "refractive_index_at_589_nm_by_polarisation": {"at 43° from a": 1.52, "along b": 1.61, "at 44° from c": 1.62}, "birefringence_at_long_wavelengths": 0.073, "birefringence_at_589_nm": 0.097, "abbe_number": 20, "onset_of_direct_absorption_at_1_per_μm_eV": 3.45, "onset_above_band_gap_eV": 0.09, "onset_of_direct_absorption_at_10_per_μm_eV": 3.49, "direct_absorption_at_589_nm_per_μm": 0, "efficiency_of_an_ideal_solar_cell_0.5_μm_thick_by_direct_absorption_percent": 1.1}, "structure": {"cell": {"a": 5.674, "b": 9.243, "c": 10.074, "beta": 91.24}, "sites": [["Ag", "4a", 0, 0, 0], ["Cu", "4e", 0, 0.3323, 0.25], ["In", "4e", 0, 0.6704, 0.25], ["F", "8f", 0.1309, 0.4891, 0.3553], ["F", "8f", 0.1669, 0.1817, 0.8705], ["F", "8f", 0.1756, 0.1869, 0.3488]], "relaxed_in": "r²SCAN", "starting_structure": "a calculated one from the Alexandria database"}, "ground_state": {"method": "r²SCAN", "program": "dft", "energy_above_hull_meV_per_atom": 49, "magnetic_order": "antiferromagnetic", "kind_of_order_is_decided_in_this_method": false}, "notes_on_the_results": {"notes": ["Every transition is moved up by 2.43 eV, which makes the least direct gap 3.45 eV, as in HSE06. The band gap in HSE06 is 3.37 eV, and without phonons nothing is absorbed between the two.", "The transition across r²SCAN's least direct gap, at a point near k = (0.17, 0, 0.24), is forbidden or nearly so: its Kane energy 2|p|²/m is under 0.01 eV. No transition at that point up to 3.0 eV higher has a mean Kane energy of 1 eV. But absorption is strong just above that gap, so the transition across the least direct gap doesn't describe the edge.", "Up to 10 eV, the mean ε₂, smoothed, has 6 peaks, of which the lowest in energy and the most prominent are 1.1 at 3.6 eV, 1.3 at 4.0 eV, 0.98 at 7.9 eV and 1.4 at 8.5 eV.", "The shift exceeds the gap that it corrects, so the strength of the absorption near the edge is uncertain. Where that absorption is strong, the index is uncertain too, even at long wavelengths. In a magnet one shift for all transitions is crude, and those within an ion's own shell, which colour many such crystals, are missing.", "The remaining notes are on the crystal's structure and ground state.", "The crystal's relaxation began in space group P-31c with 18 atoms in the primitive cell, and didn't keep that symmetry.", "The magnetic order is undecided, since the lowest states are too close to rank with confidence.", "The gap depends on the order: in r²SCAN and on the same k-points, another state, with a net moment of 1.0 μB per formula unit, has a gap that is 0.08 eV narrower.", "Against the structure on which the magnetic orders were first compared, the lowest one's relaxation strains the crystal by up to 3.9% and shifts atoms by up to 0.16 Å.", "Without a U, the gap in r²SCAN of a compound with moments on an open d shell can be several times too narrow."]}, "run_times": {"this_property": ["HSE06 single point with band energies (18 atoms, 30 k-points, bands at 6 k-points, spin-polarised): 2.0 min on 16 vCPUs (AMD EPYC).", "r²SCAN single point with independent-particle optics, 2 runs (18 atoms, 168 k-points, spin-polarised): 73 s (1 k-point for the optics, 24 empty bands) and 9.5 min (56 empty bands) on 16 vCPUs (AMD EPYC).", "Together these used 3.4 vCPU-hours."]}}